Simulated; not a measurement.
{"formula": "YPd14Bi", "space_group": "P4/mmm", "property": "Bader charges", "method": {"name": "r²SCAN, with Bader's analysis of the density", "program": "our DFT code", "known_error": "In our tests on over 100 crystals, our DFT code's and VASP's mean charges of an element differed by 0.01 e in the median, and by about 0.3 e at most, in perchlorates, where our DFT code's match a calculation with all the electrons."}, "notes": ["Sites are numbered by element in the order of the structure's list, and are given only where an element's atoms differ by 0.05 e or more.", "A Bader charge is not an oxidation state: in a salt it's usually smaller, and in an alloy it also counts how the atoms share the space.", "Our own script averages the atoms' charges, and gives any maximum of the density on a bond between two like atoms of a non-metal or metalloid to those atoms.", "Electrons between the atoms, as in an electride, count as an atom's unless the density has a maximum there.", "The values leave out spin–orbit coupling."], "values": {"mean_charges_e": {"Y": 1.73, "Pd": -0.17, "Bi": 0.7}, "charges_of_unlike_sites_e": {"Pd1": -0.03, "Pd2": -0.03, "Pd3": -0.04, "Pd4": -0.35, "Pd5": -0.2}, "mean_basin_volumes_Å3": {"Y": 12.8, "Pd": 16.1, "Bi": 18.1}}, "structure": {"cell": {"a": 5.687, "c": 7.926}, "sites": [["Y", "1a", 0, 0, 0], ["Pd", "1b", 0, 0, 0.5], ["Pd", "1d", 0.5, 0.5, 0.5], ["Pd", "2e", 0, 0.5, 0.5], ["Pd", "2f", 0, 0.5, 0], ["Pd", "8r", 0.2498, 0.2498, 0.2583], ["Bi", "1c", 0.5, 0.5, 0]], "relaxed_in": "r²SCAN", "starting_structure": "a calculated one from the Alexandria database"}, "ground_state": {"method": "r²SCAN", "program": "our DFT code", "energy_above_hull_meV_per_atom": 27, "magnetic_order": "none"}, "run_times": {"this_property": ["Our DFT code, r²SCAN single point with Bader charges (16 atoms, 864 k-points): 20 s on 16 vCPUs (AMD EPYC)."]}}